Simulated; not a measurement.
{"formula": "Rb2Pm2HfSe6", "space_group": "C2/m", "property": "refractive index and optical absorption", "method": {"name": "r²SCAN+rVV10 by independent particles, moved to HSE06's gap, without excitons, local fields, phonons or spin–orbit coupling", "program": "our DFT code", "known_error": "We have no test with 4f electrons held in the core, and in our tests on 54 other crystals with direct gaps over 1.2 eV, it missed the refractive index measured below the gap by 3% on average."}, "notes": ["The 4f electrons of Pm are held in the core, so every transition from or to them is missing, and the real crystal can absorb light below these onsets.", "Spin–orbit coupling, which is left out, narrows the band gap by an estimated 0.15 eV, but hardly changes the least direct one.", "The onsets share the error of HSE06's gap. In our tests on six semiconductors with 4f electrons in the core, HSE06's gap was narrower than the measured one, mostly an edge of absorption, by 0.35 eV on average and by up to 0.6.", "Coordinates of k are in the reciprocal axes of the conventional cell.", "The remaining notes are on the crystal's structure and ground state.", "Pm is calculated as trivalent, with its 4f electrons held in the core, so their moment and levels are left out. Its PAW file is pslibrary's, regenerated with an added f projector that was set by agreement with VASP.", "The gap in r²SCAN+rVV10 is typically 20 to 30% too narrow, by our tests.", "With spin–orbit coupling a gap in r²SCAN+rVV10 is usually too narrow, so it needn't be nearer the real one than the gap without.", "The ground state's values with spin–orbit coupling are our DFT code's without it, plus the changes that VASP finds in r²SCAN, since our DFT code can't add it with our PAW files that hold 4f electrons in the core."], "caution": "The crystal's structure or ground state is in some doubt; see the notes after the results.", "values": {"refractive_index_at_long_wavelengths": 2.35, "electronic_permittivity": 5.53, "refractive_index_at_589_nm": 2.56, "refractive_index_at_589_nm_by_polarisation": {"perpendicular to the ab plane": 2.35, "along a": 2.65, "along b": 2.66}, "birefringence_at_long_wavelengths": 0.204, "birefringence_at_589_nm": 0.313, "abbe_number": null, "onset_of_direct_absorption_at_1_per_μm_eV": 3.07, "onset_above_band_gap_eV": 0.69, "onset_of_direct_absorption_at_10_per_μm_eV": 3.2, "direct_absorption_at_589_nm_per_μm": 0, "efficiency_of_an_ideal_solar_cell_0.5_μm_thick_by_direct_absorption_percent": 3.2}, "structure": {"cell": {"a": 7.18, "b": 12.32, "c": 8.41, "beta": 107.28}, "sites": [["Rb", "4g", 0, 0.1731, 0], ["Pm", "4h", 0, 0.3333, 0.5], ["Hf", "2c", 0, 0, 0.5], ["Se", "4i", 0.2402, 0, 0.3064], ["Se", "8j", 0.2235, 0.1541, 0.6953]], "relaxed_in": "r²SCAN+rVV10", "starting_structure": "a calculated one from the Alexandria database"}, "ground_state": {"method": "r²SCAN+rVV10", "program": "our DFT code", "energy_above_hull_meV_per_atom": 19, "magnetic_order_without_4f_moments": "none"}, "notes_on_the_results": {"notes": ["Every transition is moved up by 0.52 eV, which makes the least direct gap 2.75 eV, as in HSE06. The band gap in HSE06 is 2.38 eV, and without phonons nothing is absorbed between the two.", "The transition across r²SCAN+rVV10's least direct gap, at the zone-boundary point k = (0, 1, 0), is forbidden or nearly so: its Kane energy 2|p|²/m is under 0.01 eV. The first transition at that point whose mean Kane energy is 1 eV or more lies 0.35 eV higher.", "Direct absorption that is under 1 per μm, but can still matter in a thick piece, begins at the least direct gap of 2.75 eV.", "The polarisations' onsets lie close together: their spread, from where one reaches 1 per μm to where all do, is 0.04 eV.", "Up to 10 eV, the mean ε₂, smoothed by 0.1 eV, has peaks of 10 at 3.5 eV and 8.1 at 6.4 eV.", "The mean index rises by 0.2171 from 656 to 486 nm, for an Abbe number of 7.2, which doesn't count, since the crystal absorbs at or near those wavelengths.", "Sunlight (AM1.5G) offers 7.8 mA/cm² above the band gap of 2.38 eV, of which a film 500 nm thick on a mirror, with no reflection at its front, absorbs 1.7 by direct transitions. With only the radiative loss of a perfect absorber with that gap, a film's efficiency would be 3.2%. With so indirect a gap a real film also absorbs with a phonon's help, as silicon does, and could be far more efficient.", "The remaining notes are on the crystal's structure and ground state.", "The ground state's band edges weren't searched for again with spin–orbit coupling, so its gap with that may be too wide."]}, "run_times": {"this_property": ["Our DFT code, HSE06 single point with band energies (11 atoms, 30 k-points, bands at 6 k-points): 8.5 min on 16 vCPUs (Intel Xeon).", "Our DFT code, r²SCAN+rVV10 single point with independent-particle optics (11 atoms, 48 k-points, 158 bands, k·p interpolation between the k-points): 2.7 min on 4 vCPUs (Intel Xeon).", "Our DFT code, r²SCAN+rVV10 single point with independent-particle optics (11 atoms, 48 k-points, 1 k-point for the optics, 37 empty bands): 66 s on 4 vCPUs (Intel Xeon).", "Together these used 2.5 vCPU-hours."]}}